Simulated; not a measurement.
{"formula": "Sc3Zr2", "space_group": "C2/c", "property": "optical response and colour of a metal", "method": {"name": "r²SCAN", "program": "dft", "known_error": "In our tests on 21 metals, its reflectance near 633 nm missed the measured one by 4 percentage points in the median, but by 19 to 28 in copper, TiN and AuAl₂, and in an earlier test by 38 in VN."}, "notes": ["The spectrum is that of independent particles, without local fields or spin–orbit coupling. The free electrons' damping isn't calculated, but taken as 0.1 eV. The transitions between bands are smeared by 0.1 eV, and their lifetimes, which would smooth peaks and dips, are left out.", "A reflectance is a flat surface's at normal incidence, and the colour is that of its mirror reflection in daylight. They and ε are means over polarisations. The film is free-standing and has that mean ε, and the sunlight is AM1.5G. The sphere is far smaller than the wavelength, and a value for a range is a mean over photon energy. The dip is the lowest clear local minimum from 390 to 750 nm, and its place is only rough.", "The lowest plasmon is taken as the first energy at which ε₁ rises through zero with an ε₂ under 2, or under 5 if that zero is sharp. The strongest peak of energy loss can lie far higher. Over 8 eV ε₁ often grazes zero, so the plasmon can be many eV wide, and another zero could have counted. Its energy hasn't been tested against measurement."], "caution": "The crystal's structure or ground state is in some doubt; see the notes after the results.", "structure": {"cell": {"a": 10.728, "b": 5.723, "c": 8.343, "beta": 110.36}, "sites": [["Sc", "4e", 0, 0.1634, 0.25], ["Sc", "8f", 0.1983, 0.1655, 0.6507], ["Zr", "8f", 0.0987, 0.3314, 0.9484]], "relaxed_in": "r²SCAN", "starting_structure": "a guess, made by putting other elements into another crystal's structure, and relaxing or resizing it with learned potentials"}, "values": {"unscreened_plasma_energy_of_free_electrons_eV": 2.23, "least_unscreened_plasma_energy_over_polarisations_eV": 2.1, "polarisation_of_plasmon_and_onset": "in the direction in which the crystal conducts best", "lowest_plasmon_eV": 8.33, "interband_onset_eV": null, "reflectance_percent": {"450 nm": 59, "550 nm": 57, "633 nm": 57, "650 nm": 56}, "permittivity_at_633_nm": {"ε1": 1.6, "ε2": 26}, "dip_in_reflectance": {"wavelength_nm": 720, "reflectance_percent": 53}, "interband_ε2": {"0.5 eV": 64, "0.75 eV": 34, "1 eV": 29, "1.25 eV": 26, "1.5 eV": 23, "2 eV": 25, "3 eV": 13, "5 eV": 5.8}, "colour_CIELAB": {"L*": 80, "a*": 0, "b*": -1, "C*": 1}, "sunlight_absorbed_by_an_opaque_piece_percent": 42, "daylight_through_a_10_nm_film_percent": 20, "width_of_hyperbolic_range_eV": 0.0, "absorption_of_a_small_sphere_in_water_um2_per_um3": {"400 to 700 nm": 14, "700 to 1350 nm": 5.4}, "mean_interband_ε2_from_800_to_2500_nm": 32}, "ground_state": {"method": "r²SCAN", "program": "dft", "energy_above_hull_meV_per_atom": 19, "magnetic_order": "none"}, "notes_on_the_results": {"notes": ["The free electrons' plasma energy is 2.23 eV (2.4 at 5° from a, 2.1 along b and 2.1 nearly perpendicular to the ab plane). The plasmon is given for light polarised in the direction in which the crystal conducts best. That polarisation's ε₁ first rises through zero at 1.39 eV, but with an ε₂ of 24 that is too damped to count as a plasmon. The lowest zero that is sharp, or has little loss, is the plasmon at 8.33 eV.", "Up to 8 eV, the mean ε₂ of the transitions between bands has a local peak of 6.4 at 7.2 eV. For light polarised in the direction in which the crystal conducts best, the ε₂ of the transitions between bands is already over 1 at 0.3 eV, the lowest energy that is looked at, so no onset is given. A clear window, in which it stays under 1 just above the plasmon, is looked for only where the plasmon lies under 5 eV.", "At 633 nm, by axis, ε is −1.3 + 27i at 9° from a, 2.9 + 25i along b and 3.2 + 25i nearly perpendicular to the ab plane. Depending on the polarisation, the reflectance runs from 55 to 59%, a contrast of 4 points.", "The absorption of a small sphere of it in water has no strong, clear peak between 0.5 and 5 eV, but rises to 91 μm² per μm³ by 5 eV. The sphere's plasmon needs ε₁ near −3.5 and a small ε₂.", "From 6.28 eV to 7.24 eV, ε₁ is negative for one polarisation and positive for another, and that is the widest of several such stretches. But to count as hyperbolic it has to be larger in size than ε₂ in both, and no such range is 0.05 eV wide. Within that stretch it comes nearest at 6.57 eV, where ε is −0.76 + 2.4i at 13° from a and 0.76 + 2.4i at 34° from c.", "The remaining notes are on the crystal's structure and ground state.", "Learned potentials relaxed some other structures of this formula and put them higher, and DFT didn't calculate them, so one may still be lower."]}, "run_times": {"this_property": ["r²SCAN single point with independent-particle optics (10 atoms, 240 k-points, 175 bands, k·p interpolation between the k-points): 3.0 min on 4 vCPUs (AMD EPYC)."]}}